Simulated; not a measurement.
{"formula": "CaY2S4", "space_group": "Pnma", "property": "dielectric response", "method": {"name": "r²SCAN perturbation theory, at 0 K", "program": "dft", "known_error": "In our tests against measurements, in r²SCAN, electronic permittivities of main-group and closed-shell compounds were typically 4% too high (65 crystals), and static ones under 20 were 4% off (85, mostly measured at room temperature)."}, "notes": ["The indices and the reflectance, at normal incidence, hold well below the gap and above the vibrations, and the polarisability is by Clausius and Mossotti's relation. A single permittivity is a mean over directions, and the single index and the reflectance follow from the mean electronic permittivity. The principal indices are listed lowest first, and the birefringence is their spread.", "Tensors have x along a and y in the plane of a and b, and a Born tensor is that of the atom at its site's listed position, with a row for each direction of the field. An element's sites are numbered in the structure's order.", "The listed frequencies are harmonic, at Γ and transverse, with each degenerate set given once. Stability away from Γ wasn't calculated.", "The remaining notes are on the crystal's structure and ground state.", "The gap in r²SCAN is typically 20 to 30% too narrow, by our tests."], "caution": "Some of these results are doubtful; see the notes after them.", "structure": {"cell": {"a": 12.997, "b": 3.898, "c": 13.133}, "sites": [["Ca", "4c", 0.1298, 0.25, 0.0819], ["Y", "4c", 0.3541, 0.25, 0.2967], ["Y", "4c", 0.3917, 0.25, 0.9168], ["S", "4c", 0.0288, 0.25, 0.8824], ["S", "4c", 0.2442, 0.25, 0.4744], ["S", "4c", 0.2821, 0.25, 0.737], ["S", "4c", 0.4672, 0.25, 0.1173]], "relaxed_in": "r²SCAN", "starting_structure": "a calculated one from the Materials Project"}, "values": {"static_permittivity": 14.7, "electronic_permittivity": 5.54, "ionic_permittivity": 9.18, "refractive_index": 2.35, "principal_refractive_indices": [2.298, 2.361, 2.398], "birefringence": 0.101, "reflectance_below_the_gap": 0.163, "electronic_polarisability_Å3_per_formula_unit": 23.9, "static_permittivity_tensor": [[14.3, 0, 0], [0, 15.5, 0], [0, 0, 14.3]], "electronic_permittivity_tensor": [[5.57, 0, 0], [0, 5.75, 0], [0, 0, 5.28]], "born_charges_e": [{"site": "Ca", "mean": 2.69, "tensor": [[2.7, 0, -0.11], [0, 2.56, 0], [-0.1, 0, 2.8]]}, {"site": "Y1", "mean": 3.71, "tensor": [[3.59, 0, -0.48], [0, 4.2, 0], [-0.46, 0, 3.35]]}, {"site": "Y2", "mean": 3.67, "tensor": [[3.91, 0, 0.56], [0, 4.1, 0], [0.52, 0, 2.99]]}, {"site": "S1", "mean": -2.54, "tensor": [[-2.61, 0, 0.48], [0, -3.01, 0], [0.3, 0, -2.02]]}, {"site": "S2", "mean": -2.47, "tensor": [[-2.6, 0, -0.03], [0, -2.8, 0], [-0.12, 0, -2.01]]}, {"site": "S3", "mean": -2.49, "tensor": [[-2.4, 0, 0.02], [0, -2.74, 0], [0.06, 0, -2.32]]}, {"site": "S4", "mean": -2.57, "tensor": [[-2.58, 0, 0.31], [0, -2.33, 0], [0.35, 0, -2.79]]}], "infrared_active_frequencies_cm-1": [70, 79, 85, 93, 94, 119, 128, 143, 147, 161, 170, 175, 192, 193, 199, 205, 213, 220, 223, 226, 229, 230, 231, 246, 248, 273, 285, 293, 299, 304, 313, 340], "permittivity_that_each_adds": [0.01, 0.0, 0.02, 0.0, 0.0, 0.01, 0.0, 0.07, 0.21, 0.02, 1.59, 0.01, 1.45, 0.17, 1.23, 0.53, 1.13, 0.63, 0.23, 0.6, 0.57, 0.3, 0.02, 0.03, 0.07, 0.16, 0.0, 0.01, 0.04, 0.0, 0.08, 0.0], "other_optical_frequencies_cm-1": [41, 64, 66, 70, 79, 80, 80, 83, 94, 94, 107, 119, 121, 128, 131, 143, 152, 164, 172, 178, 179, 194, 195, 196, 198, 211, 214, 215, 217, 217, 217, 225, 225, 226, 230, 232, 233, 239, 239, 239, 252, 263, 267, 272, 304, 315, 315, 322, 330], "highest_polar_longitudinal_frequency_cm-1": 353}, "ground_state": {"method": "r²SCAN", "program": "dft", "energy_above_hull_meV_per_atom": 0, "magnetic_order": "none"}, "notes_on_the_results": {"notes": ["The k-mesh may be coarse for the vibrations. It wasn't refined further, since a small error in their forces would change the static permittivity by under 4%.", "Of the 9.18 that the ions add to the mean permittivity, 1.59 comes from the vibration at 170 cm⁻¹ (kinetic energy 54% S, 25% Y and 21% Ca), 1.45 from that at 192 cm⁻¹ (55% Ca and 35% S) and 1.23 from that at 199 cm⁻¹ (85% S and 13% Y). The lowest vibration that adds 0.1 or more is at 147 cm⁻¹ (69% Y, 19% Ca and 12% S), and adds 0.21. The polar vibrations' mean frequency, weighted by what each adds and taken over inverse squares, is 198 cm⁻¹.", "The lowest optical vibration's kinetic energy is 58% Y and 35% S, and the highest one's 70% S and 21% Y.", "The structure's symmetry forbids piezoelectricity.", "The remaining notes are on the crystal's structure and ground state.", "Learned potentials relaxed some other structures of this formula and put them higher, and DFT didn't calculate them, so one may still be lower."]}, "run_times": {"this_property": ["r²SCAN DFPT Γ-point phonons, permittivity and Born charges with their ground state (28 atoms, 24 k-points, further k-points of its own for the field's response): 3.6 min on 16 vCPUs (AMD EPYC)."]}}